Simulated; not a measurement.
{"formula": "Fe7Sb10O18Cl8", "space_group": "P-1", "property": "Bader charges", "method": {"name": "r²SCAN+U+rVV10 (U = 2.5 eV on Fe), with Bader's analysis of the density", "program": "our DFT code", "known_error": "In our tests on over 100 crystals, our DFT code's and VASP's mean charges of an element differed by 0.01 e in the median, and by about 0.3 e at most, in perchlorates, where our DFT code's match a calculation with all the electrons."}, "notes": ["Sites are numbered by element in the order of the structure's list, and are given only where an element's atoms differ by 0.05 e or more.", "A Bader charge is not an oxidation state: in a salt it's usually smaller, and in an alloy it also counts how the atoms share the space.", "Our own script averages the atoms' charges, and gives any maximum of the density on a bond between two like atoms of a non-metal or metalloid to those atoms.", "The values leave out spin–orbit coupling.", "The remaining notes are on the crystal's structure and ground state.", "In our tests on oxides, the gap in r²SCAN with a U missed measured ones by 0.5 eV on average, and was about as often too wide as too narrow.", "r²SCAN+U+rVV10 can choose the wrong magnetic order, or give one to a crystal that really has none."], "caution": "The crystal's structure or ground state is in some doubt; see the notes after the results.", "structure": {"cell": {"a": 9.662, "b": 9.853, "c": 9.884, "alpha": 72.37, "beta": 63.73, "gamma": 65.47}, "sites": [["Fe", "1a", 0, 0, 0], ["Fe", "2i", 0.0179, 0.863, 0.6426], ["Fe", "2i", 0.3384, 0.5871, 0.4691], ["Fe", "2i", 0.3538, 0.7064, 0.7326], ["Sb", "2i", 0.0194, 0.7627, 0.3276], ["Sb", "2i", 0.2974, 0.3442, 0.7962], ["Sb", "2i", 0.3254, 0.481, 0.0921], ["Sb", "2i", 0.3317, 0.9756, 0.4237], ["Sb", "2i", 0.3415, 0.8722, 0.1268], ["O", "2i", 0.0659, 0.0787, 0.5465], ["O", "2i", 0.104, 0.9039, 0.1449], ["O", "2i", 0.2242, 0.0274, 0.2694], ["O", "2i", 0.262, 0.705, 0.2945], ["O", "2i", 0.2658, 0.7972, 0.5564], ["O", "2i", 0.3585, 0.3473, 0.9634], ["O", "2i", 0.4003, 0.4957, 0.6584], ["O", "2i", 0.4398, 0.6146, 0.9128], ["O", "2i", 0.4911, 0.8226, 0.2574], ["Cl", "2i", 0.0294, 0.6093, 0.6354], ["Cl", "2i", 0.0702, 0.7244, 0.9244], ["Cl", "2i", 0.2747, 0.9841, 0.777], ["Cl", "2i", 0.359, 0.3237, 0.4417]], "relaxed_in": "r²SCAN+U+rVV10 (U = 2.5 eV on Fe)", "starting_structure": "a measured one from the Crystallography Open Database"}, "values": {"mean_charges_e": {"Fe": 1.45, "Sb": 1.95, "O": -1.31, "Cl": -0.74}, "charges_of_unlike_sites_e": {"Fe1": 1.41, "Fe2": 1.46, "Fe3": 1.46, "Fe4": 1.44, "Sb1": 1.9, "Sb2": 1.95, "Sb3": 1.94, "Sb4": 1.97, "Sb5": 1.98}, "mean_basin_volumes_Å3": {"Fe": 10.5, "Sb": 21.2, "O": 13.7, "Cl": 28.4}}, "ground_state": {"method": "r²SCAN+U+rVV10", "program": "our DFT code", "energy_above_hull_meV_per_atom": 0, "magnetic_order": "ferrimagnetic", "kind_of_order_is_decided_in_this_method": false}, "notes_on_the_results": {"notes": ["The remaining notes are on the crystal's structure and ground state.", "The magnetic order is undecided, since the lowest states are too close to rank with confidence.", "The gap depends on the order: in r²SCAN+U+rVV10 and on the same k-points, another state, with opposed spins and no net moment, has a gap that is 0.09 eV wider."]}, "run_times": {"this_property": ["Our DFT code, r²SCAN+U+rVV10 single point with Bader charges (43 atoms, 4×4×4 k-mesh, spin-polarised): 6.2 min on 16 vCPUs (AMD EPYC)."]}}